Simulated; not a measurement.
{"formula": "ScI3", "space_group": "R-3", "property": "refractive index and optical absorption", "method": {"name": "r²SCAN+rVV10 by independent particles, moved to HSE06's gap, without excitons, local fields, phonons or spin–orbit coupling", "program": "dft", "known_error": "In our tests on 54 crystals with direct gaps over 1.2 eV, it missed the refractive index measured below the gap by 3% on average, while Abbe numbers were about a quarter too high, and absorption near the edge was often only half the measured."}, "notes": ["Local fields would lower the index and the absorption most for light polarised perpendicular to its layers. In our tests on four layered semiconductors, that index less the one within the layers was 0.2 to 0.6 too high, so a large birefringence may be half the real one, and a small one many times too small or of the wrong sign. If p, d or f levels of I form a band edge, spin–orbit coupling mixes them, which can brighten a weak or forbidden transition, though not one that parity forbids.", "The onsets share the error of HSE06's gap. In our tests on 150 semiconductors to which it gave 1 to 4 eV, HSE06 missed the measured gap by 0.3 eV on average, and was up to about 1 eV too narrow in ionic ones.", "Coordinates of k are in the reciprocal axes of the conventional cell.", "The remaining notes are on the crystal's structure and ground state.", "The gap of a halide in r²SCAN+rVV10 is typically 25 to 35% too narrow, by our tests.", "With spin–orbit coupling a gap in r²SCAN+rVV10 is usually too narrow, so it needn't be nearer the real one than the gap without."], "caution": "Some of these results are doubtful; see the notes after them.", "values": {"refractive_index_at_long_wavelengths": 2.24, "electronic_permittivity": 5.02, "refractive_index_at_589_nm": 2.4, "refractive_index_at_589_nm_by_polarisation": {"across c": 2.43, "along c": 2.34}, "birefringence_at_long_wavelengths": 0.055, "birefringence_at_589_nm": 0.082, "abbe_number": 9.2, "onset_of_direct_absorption_at_1_per_μm_eV": 3.29, "onset_above_band_gap_eV": 0.25, "onset_of_direct_absorption_at_10_per_μm_eV": 3.35, "direct_absorption_at_589_nm_per_μm": 0, "efficiency_of_an_ideal_solar_cell_0.5_μm_thick_by_direct_absorption_percent": 2.1}, "structure": {"cell": {"a": 7.173, "c": 20.402}, "sites": [["Sc", "6c", 0, 0, 0.1664], ["I", "18f", 0.0007, 0.3459, 0.4182]], "relaxed_in": "r²SCAN+rVV10", "starting_structure": "a calculated one from the Materials Cloud three-dimensional crystals database, as copied in the data set Massive Atomic Diversity"}, "ground_state": {"method": "r²SCAN+rVV10", "program": "dft", "energy_above_hull_meV_per_atom": 0, "magnetic_order": "none"}, "notes_on_the_results": {"notes": ["Every transition is moved up by 0.75 eV, which makes the least direct gap 3.29 eV, as in HSE06. The band gap in HSE06 is 3.04 eV, and without phonons nothing is absorbed between the two.", "The transition across r²SCAN+rVV10's least direct gap, at the zone-boundary point k = (0.5, 0, 0.5), is forbidden or nearly so: its Kane energy 2|p|²/m is under 0.01 eV. The first transition at that point whose mean Kane energy is 1 eV or more lies 1.65 eV higher. But absorption is strong just above that gap, so the transition across the least direct gap doesn't describe the edge.", "The polarisations' onsets lie close together: their spread, from where one reaches 1 per μm to where all do, is 0.03 eV.", "Up to 10 eV, the mean ε₂, smoothed, has peaks of 6.6 at 4.1 eV, 6.0 at 5.0 eV and 5.7 at 9.0 eV.", "Sunlight (AM1.5G) offers 1.6 mA/cm² above the band gap of 3.04 eV, of which a film 500 nm thick on a mirror, with no reflection at its front, absorbs 0.8 by direct transitions. With only the radiative loss of a perfect absorber with that gap, a film's efficiency would be 2.1%.", "Spin–orbit coupling, which is left out, narrows the least direct gap by 0.29 eV, and may move the onsets by as much. A solar cell's efficiency could be far from this one."]}, "run_times": {"this_property": ["HSE06 single point with band energies (8 atoms, 50 k-points, bands at 3 k-points): 28 s on 16 vCPUs (AMD EPYC).", "r²SCAN+rVV10 single point with independent-particle optics, 2 runs (8 atoms, 4×4×4 k-mesh): 32 s (1 k-point for the optics, 31 empty bands) and 11 min (62 empty bands) on 4 vCPUs (AMD EPYC).", "Together these used 55 vCPU-minutes."]}}